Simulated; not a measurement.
{"formula": "TlAgTe", "space_group": "Pnma", "property": "point defect", "of": {"defect": "interstitial Ag"}, "method": {"name": "r²SCAN+rVV10 supercell at one k-point, searched from several starting structures in PBEsol, corrected for its size, and set against HSE06's band edges", "program": "VASP 6.6.1, with our DFT code for the band edges and the permittivity, and pydefect 0.10.1 for the correction"}, "notes": ["Charges from +3 to −1 were calculated, in a supercell of 48 atoms whose images lie 11.7 Å apart. There, at one mean-value k-point, away from Γ, VASP relaxed ten defect structures with PBEsol, and then, with r²SCAN+rVV10, the best at each charge that the defect held. A relaxation stops, often at its first step in the second functional, once it is predicted to gain under 4 meV more in the first or 8 meV in the second, and that gain is counted. One that runs out of steps may have up to 50 meV left. The size correction (after Kumagai and Oba) uses a static permittivity of 30 to 44 by axis.", "Where Ag has a partly filled d or f shell, its levels are less sure, since r²SCAN misplaces such a shell.", "Only its likeliest places were calculated, so a lower one may have been missed. Only the nearest neighbours are listed, so longer bonds may be left out.", "The remaining notes are on the crystal's structure and ground state.", "r²SCAN+rVV10 puts Cu's and Ag's filled d levels too high, so such a compound's gap is typically 0.6 to 1.1 eV too narrow, and can close.", "With spin–orbit coupling a gap in r²SCAN+rVV10 is usually too narrow, so it needn't be nearer the real one than the gap without."], "caution": "Some of these results are doubtful; see the notes after them.", "values": {"host_band_gap_eV": 1.08, "stable_charges": [1, 0], "transition_levels": [{"charges": "+1/0", "above_valence_band_eV": 1.08, "below_conduction_band_eV": 0.0, "kind": "shallow donor"}], "formation_energy_with_fermi_level_at_valence_band_top_eV": {"+1": 0.18, "0": 1.27}, "formation_energy_with_fermi_level_in_mid_gap_eV": 0.73, "growth_for_these_energies": {"favours_the_defect": "most", "chemical_potentials_from_elements_at_0_K_eV": {"Ag": 0.0}, "in_equilibrium_with": ["elemental Ag"]}, "opposite_growth": {"chemical_potentials_from_elements_at_0_K_eV": {"Ag": -0.18}, "in_equilibrium_with": ["solid TlTe from the Materials Project"], "adds_to_formation_energy_eV": 0.18}}, "structure": {"cell": {"a": 8.696, "b": 4.885, "c": 7.823}, "sites": [["Tl", "4c", 0.0144, 0.25, 0.1761], ["Ag", "4c", 0.335, 0.25, 0.916], ["Te", "4c", 0.1842, 0.25, 0.6013]], "relaxed_in": "r²SCAN+rVV10", "starting_structure": "a measured one from the Crystallography Open Database"}, "ground_state": {"method": "r²SCAN+rVV10", "program": "our DFT code", "energy_above_hull_meV_per_atom": 0, "magnetic_order": "none"}, "repeats": [{"of": "the study of a defect", "report": ["With r²SCAN+rVV10, our DFT code recomputed the charge states that are stable or nearly so, on VASP's structures, with its own PAW files and elemental energies. The conditions of growth, the permittivity and HSE06's shift of the band edges weren't recomputed. Our DFT code's orbitals weren't examined, so VASP's runs decide which states count, and which of them move with a band edge. VASP's values are in brackets. Counting from the valence-band top, it has (+1/0) shallow, under 0.01 eV from the conduction-band bottom by a hydrogen-like model (shallow, under 0.01 eV from the conduction-band bottom by a hydrogen-like model). The defect's formation energy in mid-gap is 0.69 eV (0.73 eV), and its cost there from its element is 0.69 eV (0.73 eV). A shallow level comes from our DFT code's own mass, but the search for a deeper state wasn't repeated.", "VASP finds no acceptor level, and the states that our DFT code repeated give none. A shallow level is a hydrogen-like estimate from our DFT code's own mass, and the search for a deeper state wasn't repeated."], "run_times": {"this_calculation": ["Our DFT code, r²SCAN+rVV10 single point, 2 runs (1 k-point): 48 s (48 atoms) and 68 s (49 atoms, charged cell) on 4 vCPUs (Intel Xeon).", "pydefect, finite-size charge corrections: 2 s on 4 vCPUs (AMD EPYC).", "Our DFT code, r²SCAN+rVV10 single point with band energies (12 atoms, 72 k-points, bands at 4 k-points): 29 s on 4 vCPUs (Intel Xeon).", "Our DFT code, r²SCAN+rVV10 single point with band energies (12 atoms, 72 k-points, bands at 26 k-points): 12 s on 16 vCPUs (Intel Xeon).", "Together these used 13 vCPU-minutes."]}}], "notes_on_the_results": {"notes": ["Aligned by the mean electrostatic potential, HSE06's valence-band top lies 0.23 eV below r²SCAN+rVV10's, and its conduction-band bottom 0.03 eV above r²SCAN+rVV10's, whose gap is 0.83 eV with the supercell's settings. These values leave out spin–orbit coupling, which narrows the ground state's gap by 0.25 eV. Unless it is said below, a deep level stays put while those edges move, so its depth changes by that edge's shift.", "The level (+1/0) is shallow: no deeper state of its electron was found by a search that began in PBEsol, and a hydrogen-like model with a calculated band mass of 0.27 free-electron masses binds it by under 0.01 eV.", "At a charge of +1, it has 2 Te at 2.69 to 2.74 Å, 2 Ag at 2.84 to 3.08 Å and 3 Tl at 2.89 to 2.99 Å, and one Ag atom has moved 0.7 Å away from it.", "With the Fermi level at the valence-band top, the formation energy is 2.73 eV at a charge of −1. By these runs that charge is never stable, and in a larger cell the defect may not keep it."], "on_the_method": {"known_error": "This sort of defect wasn't checked systematically, but donors' levels deeper than 0.1 eV were 0.4 eV from measured ones on average, and anion vacancies' 0.6 eV; formation energies were 0.5 eV off for Schottky and Frenkel pairs, nearly all in halides, and a like calculation of neutral oxygen vacancies was 0.8 eV off."}}, "run_times": {"this_property": ["Our DFT code, r²SCAN single point, 2 runs (12 atoms): 9 s (45 k-points) and 13 s (128 k-points) on 4 vCPUs (Intel Xeon 6975P-C).", "Our DFT code, r²SCAN single point with band energies, 5 runs (12 atoms, 72 k-points): from 12 s (bands at 10 k-points) to 38 s (bands at 87 k-points) on 4 vCPUs, summing to 1.9 min.", "Our DFT code, HSE06 single point with band energies (12 atoms, 54 k-points, bands at 8 k-points): 5.2 min on 16 vCPUs (AMD EPYC).", "Our DFT code, HSE06 single point (12 atoms, 54 k-points): 2.1 min on 16 vCPUs (AMD EPYC).", "Our DFT code, r²SCAN single point with band energies (12 atoms, 72 k-points, bands at 4 k-points): 17 s on 4 vCPUs (AMD EPYC).", "Our DFT code, r²SCAN DFPT Γ-point phonons, permittivity and Born charges with their ground state (12 atoms, 72 k-points, 270-point k-mesh for the density and further k-points of its own for the field's response): 3.3 min on 16 vCPUs (AMD EPYC).", "pydefect, finite-size charge corrections, 10 runs: 2 to 3 s each on 4 vCPUs (AMD EPYC), summing to 22 s.", "Its runs, timed or not, include those on the perfect crystal, and any on an element, but not those behind its hull of competing phases."]}}